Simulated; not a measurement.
{"material": "amorphous SiO₂/largely crystalline HfO₂ with an oxide layer of 50% Po and 50% Zr", "family": "dipole layers between amorphous silica and largely crystalline hafnia", "design": {"dopant": "Zr", "codopant": "Po", "share": 50}, "added_cations_1e14_per_cm2": {"Po": 3.63, "Zr": 3.63}, "method": "Learned potentials made this structure. NEP89 quenched the two films, and PET-MAD relaxed them, and then, with every mass set to 25 u, melted the middle of the stack at 5000 K, held it at 3200 K for 4.5 ps, cooled it to 1400 K in 9 ps and then to 100 K, and relaxed it. r²SCAN at 500 eV (PAW, Γ point, dipole correction) then relaxed it for up to 12 steps, towards 0.12 eV/Å. Atoms tagged 0 stayed where the potentials put them, and those tagged 2 moved as one body. The undoped stacks' and crystalline oxides' values were calculated beforehand in the DFT code, with the same PAW files. A threshold shift is the vacuum step of a blank, which is the same stack with a layer of HfO₂, less this stack's.", "check_against_measurements": "This method missed its check: for six elements, differences between mean shifts were 0.32 V off, where 0.25 was allowed and predicting no change gives 0.44. That supports a large change's direction, and not its size. The other quantities are unchecked. No measured shift was compared for Po. No measured shift was compared for Zr.", "limits": "There is no silicon channel, gate metal or fixed charge, and the layer was put at the interface by hand. The potentials have no explicit long-range electrostatics. PET-MAD's energies favour large dipoles more than r²SCAN's do, so it probably exaggerates differences between layers. The slab's free faces can set its gap. The melt's height is fixed by an assumed volume for each oxide, which the added thickness mostly repeats.", "note": "This is one small glass. Its step scatters from glass to glass by 0.6 to 1.2 V, depending on the layer, so only the mean of many is a prediction. A state's shares are as the DFT code divides it among the atoms, and another division would give other shares.", "zero_of_the_shifts": "The blank only adds HfO₂ to HfO₂, which should shift nothing, yet its vacuum step lies 0.26 ± 0.05 V from that of the stack with no layer, for an unknown cause. So the zero of these shifts is unsure by about that much, and those from the blank were mostly more negative than the measured ones.", "threshold_shift_of_all_cells_V": {"mean": -0.656, "standard_error": 0.065, "cells": 125, "mean_from_the_stack_with_no_layer": -0.385}, "r2SCAN": {"vacuum_step_hafnia_less_silica_eV": -0.538, "slab_gap_eV": 3.41, "highest_filled_state_shares": {"Si": 0.0, "O": 0.95, "Hf": 0.04, "Zr": 0.0, "Po": 0.0}, "lowest_empty_state_shares": {"Si": 0.02, "O": 0.45, "Hf": 0.02, "Zr": 0.1, "Po": 0.41}, "threshold_shift_V": -0.989, "largest_force_left_eV_per_angstrom": 0.237, "dopants": {"Po": {"effective_coordination_number": 3.36, "oxygen_bond_angstrom": 2.062, "share_of_its_oxygens_on_Si": 0.46, "share_of_its_oxygens_on_Hf": 0.31}, "Zr": {"effective_coordination_number": 4.44, "oxygen_bond_angstrom": 2.029, "share_of_its_oxygens_on_Si": 0.42, "share_of_its_oxygens_on_Hf": 0.42}}, "Si_O_Si_bridges": 39, "oxygens_on_one_Si": 18, "O_O_bonds": 0}, "structure_from_the_learned_potentials": {"cell_angstrom": [10.5, 10.5, 30.0], "elements": "Si Si O O Si O Si O Si Si O O O O O O Si O O Si O O Si O O O O O Si O O O O Si O O Si Si O O Si O Si Si O O Si Si O O O O O O Si O O O O O O O Si O O Si O Si Si O O Si O O O Hf Hf O Hf Hf O Hf Hf O O O O O O Hf O O O O O O O O O Hf Hf O O O Hf Hf O O O Hf O O O O Hf O Hf O O Hf Hf O Hf Hf Hf Hf O O O O O Hf O Hf O O O O O Hf O O O Hf O Zr Zr Po Po O O O O O Po O Zr O O Zr O O O O O O O Po", "tags": "101011110001111000100001101100000001100111100011101010011100011000010001112212221112122122111221222121121112122221211122121121211122221121211122111111111111111111111111", "positions_angstrom": [[0.687, 4.26, 12.833], [3.743, 7.962, 6.514], [7.192, 3.109, 14.05], [6.683, 7.696, 8.409], [4.108, 3.385, 16.671], [1.346, 7.751, 9.912], [6.986, 10.155, 12.077], [2.701, 5.594, 9.527], [7.82, 4.75, 7.567], [2.595, 2.684, 7.843], [5.491, 1.182, 6.68], [2.076, 3.769, 12.109], [7.129, 8.676, 12.669], [9.553, 0.326, 14.604], [6.289, 9.972, 10.626], [7.615, 5.301, 9.085], [2.109, 6.927, 8.823], [10.08, 1.79, 8.679], [6.389, 6.803, 10.84], [6.416, 6.373, 9.293], [4.412, 10.348, 8.642], [3.906, 3.559, 8.162], [4.159, 0.345, 7.106], [5.941, 0.641, 13.02], [8.275, 0.645, 12.067], [9.396, 4.462, 7.403], [0.889, 4.098, 14.47], [4.302, 1.089, 11.057], [6.806, 7.455, 6.797], [1.114, 6.364, 7.691], [6.284, 1.548, 9.176], [2.072, 2.208, 9.279], [2.573, 7.153, 5.661], [4.028, 4.717, 9.283], [5.128, 5.672, 8.63], [9.93, 3.242, 12.6], [0.016, 8.648, 9.728], [6.64, 1.864, 7.611], [7.368, 5.939, 6.541], [2.911, 7.521, 15.193], [1.624, 2.753, 15.164], [0.41, 5.721, 12.184], [10.034, 7.091, 12.397], [9.496, 8.738, 6.869], [3.752, 9.564, 6.214], [1.523, 3.654, 7.17], [3.589, 4.326, 12.257], [0.782, 1.216, 9.659], [4.412, 4.235, 10.802], [0.493, 5.216, 5.474], [5.246, 4.446, 16.145], [6.892, 3.44, 7.334], [0.666, 1.181, 11.261], [9.544, 8.254, 8.43], [1.056, 6.641, 6.099], [9.871, 8.266, 11.196], [0.662, 10.1, 9.385], [4.429, 3.058, 13.036], [3.296, 7.754, 8.078], [2.926, 1.389, 6.952], [8.011, 1.134, 7.214], [3.894, 0.453, 14.999], [7.008, 7.896, 16.321], [10.473, 7.84, 5.916], [5.292, 7.533, 6.181], [9.605, 1.288, 7.185], [10.063, 10.273, 6.804], [5.239, 0.482, 9.888], [0.107, 3.94, 6.466], [7.954, 8.522, 6.327], [10.096, 2.412, 6.077], [7.04, 7.061, 12.32], [3.149, 3.254, 15.386], [5.738, 2.321, 20.794], [1.882, 4.112, 22.709], [8.602, 0.611, 24.091], [7.142, 2.478, 19.044], [4.6, 7.617, 22.516], [3.355, 0.613, 24.101], [6.016, 2.363, 22.991], [8.501, 9.428, 20.766], [1.655, 9.344, 19.144], [4.39, 7.41, 13.917], [9.853, 4.115, 22.505], [3.178, 2.335, 20.213], [9.852, 0.614, 22.509], [4.651, 2.366, 24.467], [5.672, 7.645, 19.023], [4.601, 0.617, 22.513], [0.769, 5.863, 22.991], [0.665, 4.124, 18.926], [8.175, 7.683, 18.988], [5.629, 0.5, 18.875], [9.85, 7.614, 22.506], [1.881, 7.615, 22.711], [3.88, 9.11, 12.911], [9.899, 2.366, 24.465], [7.459, 9.364, 24.515], [7.459, 5.859, 24.52], [7.023, 9.364, 19.335], [6.016, 9.363, 22.993], [1.549, 1.59, 13.942], [3.172, 9.431, 20.546], [2.208, 2.363, 24.526], [9.56, 7.639, 20.465], [9.61, 0.687, 20.41], [5.689, 5.842, 20.864], [2.21, 9.364, 24.525], [0.692, 9.175, 16.602], [3.354, 7.613, 24.103], [7.131, 0.613, 22.699], [4.601, 4.121, 22.515], [1.881, 0.613, 22.713], [5.7, 9.411, 20.912], [0.768, 2.363, 22.994], [8.484, 2.452, 20.573], [7.041, 5.942, 19.223], [8.3, 4.266, 18.838], [9.9, 9.359, 24.465], [8.605, 7.61, 24.092], [9.689, 4.167, 20.38], [7.458, 2.361, 24.514], [4.321, 0.628, 20.412], [4.248, 7.553, 20.339], [0.767, 9.362, 22.994], [1.571, 6.048, 18.861], [7.131, 4.113, 22.701], [8.165, 0.617, 18.897], [0.454, 0.586, 18.846], [6.88, 9.286, 17.217], [7.128, 7.611, 22.707], [3.354, 4.113, 24.102], [9.9, 5.86, 24.462], [8.604, 4.11, 24.09], [8.459, 5.883, 20.723], [7.494, 2.634, 16.958], [4.651, 5.864, 24.477], [0.37, 7.717, 18.942], [2.208, 5.864, 24.522], [4.403, 4.044, 20.294], [1.102, 6.058, 16.922], [0.49, 2.346, 20.791], [4.653, 9.366, 24.471], [6.014, 5.861, 22.998], [8.529, 6.478, 12.461], [1.04, 7.441, 15.568], [3.673, 0.519, 13.103], [6.327, 2.648, 12.345], [9.329, 10.059, 16.43], [0.502, 5.916, 20.788], [8.57, 8.206, 15.754], [5.814, 4.154, 18.906], [0.525, 9.404, 20.862], [3.256, 3.747, 18.02], [7.244, 4.287, 15.887], [3.213, 5.681, 20.161], [1.622, 2.356, 18.696], [0.112, 7.686, 13.768], [5.73, 8.022, 15.341], [10.104, 1.312, 12.905], [6.097, 6.344, 13.372], [2.983, 0.39, 18.34], [1.113, 2.282, 16.628], [4.911, 1.99, 16.953], [3.603, 5.744, 12.974], [2.871, 7.717, 18.737], [7.07, 6.383, 17.012], [4.56, 0.004, 16.937]]}, "structure_after_r2SCAN": {"cell_angstrom": [10.5, 10.5, 30.0], "elements": "Si Si O O Si O Si O Si Si O O O O O O Si O O Si O O Si O O O O O Si O O O O Si O O Si Si O O Si O Si Si O O Si Si O O O O O O Si O O O O O O O Si O O Si O Si Si O O Si O O O Hf Hf O Hf Hf O Hf Hf O O O O O O Hf O O O O O O O O O Hf Hf O O O Hf Hf O O O Hf O O O O Hf O Hf O O Hf Hf O Hf Hf Hf Hf O O O O O Hf O Hf O O O O O Hf O O O Hf O Zr Zr Po Po O O O O O Po O Zr O O Zr O O O O O O O Po", "tags": "101011110001111000100001101100000001100111100011101010011100011000010001112212221112122122111221222121121112122221211122121121211122221121211122111111111111111111111111", "positions_angstrom": [[0.413, 4.473, 12.409], [3.743, 7.962, 6.514], [6.913, 3.584, 13.735], [6.683, 7.696, 8.409], [3.637, 3.972, 16.197], [1.337, 7.782, 9.894], [6.902, 10.274, 12.024], [2.694, 5.591, 9.513], [7.82, 4.75, 7.567], [2.595, 2.684, 7.843], [5.491, 1.182, 6.68], [1.909, 3.988, 11.931], [7.089, 8.795, 12.6], [9.109, 1.013, 14.404], [6.12, 9.969, 10.635], [7.615, 5.301, 9.085], [2.109, 6.927, 8.823], [10.08, 1.79, 8.679], [6.333, 6.816, 10.84], [6.416, 6.373, 9.293], [4.412, 10.348, 8.642], [3.906, 3.559, 8.162], [4.159, 0.345, 7.106], [5.926, 0.789, 12.954], [8.223, 0.69, 11.778], [9.396, 4.462, 7.403], [0.277, 4.343, 14.039], [4.262, 1.287, 10.951], [6.806, 7.455, 6.797], [1.114, 6.364, 7.691], [6.284, 1.548, 9.176], [2.072, 2.208, 9.279], [2.573, 7.153, 5.661], [4.028, 4.717, 9.283], [5.128, 5.672, 8.63], [9.796, 3.406, 11.884], [0.02, 8.689, 9.676], [6.64, 1.864, 7.611], [7.368, 5.939, 6.541], [2.704, 7.921, 14.974], [1.138, 3.171, 14.84], [0.25, 5.97, 11.841], [9.868, 7.273, 12.251], [9.496, 8.738, 6.869], [3.752, 9.564, 6.214], [1.523, 3.654, 7.17], [3.423, 4.487, 12.206], [0.806, 1.208, 9.642], [4.38, 4.291, 10.812], [0.493, 5.216, 5.474], [4.744, 5.062, 15.661], [6.892, 3.44, 7.334], [0.847, 1.108, 11.271], [9.544, 8.254, 8.43], [1.056, 6.641, 6.099], [9.726, 8.409, 11.058], [0.7, 10.116, 9.309], [4.17, 3.154, 12.961], [3.296, 7.754, 8.078], [2.926, 1.389, 6.952], [8.011, 1.134, 7.214], [3.428, 0.761, 14.597], [6.641, 8.574, 15.932], [10.473, 7.84, 5.916], [5.292, 7.533, 6.181], [9.605, 1.288, 7.185], [10.063, 10.273, 6.804], [5.194, 0.528, 9.867], [0.107, 3.94, 6.466], [7.954, 8.522, 6.327], [10.096, 2.412, 6.077], [6.924, 7.184, 12.327], [2.606, 3.847, 14.956], [5.251, 3.029, 20.353], [1.379, 4.825, 22.264], [8.098, 1.324, 23.646], [6.665, 3.175, 18.606], [4.097, 8.329, 22.07], [2.852, 1.326, 23.655], [5.513, 3.075, 22.545], [7.994, 10.134, 20.344], [1.178, 10.023, 18.698], [4.106, 7.758, 13.662], [9.349, 4.828, 22.06], [2.7, 3.016, 19.819], [9.348, 1.327, 22.064], [4.148, 3.079, 24.022], [5.176, 8.38, 18.558], [4.098, 1.33, 22.068], [0.265, 6.576, 22.546], [0.204, 4.805, 18.524], [7.696, 8.413, 18.538], [5.166, 1.243, 18.436], [9.347, 8.327, 22.061], [1.378, 8.328, 22.266], [3.469, 9.381, 12.575], [9.396, 3.078, 24.02], [6.956, 10.077, 24.07], [6.955, 6.572, 24.075], [6.544, 10.078, 18.91], [5.513, 10.076, 22.548], [1.174, 1.912, 13.733], [2.687, 10.114, 20.101], [1.705, 3.076, 24.081], [9.068, 8.353, 20.025], [9.127, 1.376, 19.982], [5.198, 6.562, 20.398], [1.706, 10.076, 24.08], [0.376, 9.862, 16.281], [2.85, 8.326, 23.657], [6.627, 1.326, 22.254], [4.098, 4.833, 22.07], [1.378, 1.326, 22.267], [5.203, 10.122, 20.458], [0.265, 3.076, 22.549], [8.001, 3.146, 20.136], [6.567, 6.642, 18.76], [7.831, 4.966, 18.397], [9.397, 10.072, 24.02], [8.102, 8.322, 23.647], [9.188, 4.859, 19.941], [6.954, 3.073, 24.069], [3.838, 1.314, 19.986], [3.777, 8.25, 19.893], [0.264, 10.075, 22.549], [1.084, 6.722, 18.519], [6.628, 4.826, 22.255], [7.717, 1.304, 18.444], [-0.026, 1.247, 18.42], [6.418, 9.997, 16.778], [6.624, 8.324, 22.262], [2.85, 4.826, 23.656], [9.396, 6.573, 24.017], [8.101, 4.823, 23.645], [7.972, 6.595, 20.262], [6.993, 3.316, 16.558], [4.147, 6.577, 24.032], [-0.119, 8.399, 18.489], [1.704, 6.576, 24.076], [3.945, 4.725, 19.87], [0.678, 6.6, 16.556], [0.009, 3.027, 20.339], [4.149, 10.078, 24.026], [5.51, 6.574, 22.553], [8.41, 6.598, 12.496], [0.822, 8.055, 15.361], [3.094, 0.779, 12.741], [6.026, 2.73, 12.194], [8.982, 10.689, 16.198], [0.009, 6.625, 20.358], [8.232, 8.894, 15.461], [5.336, 4.851, 18.459], [0.027, 10.092, 20.41], [2.824, 4.278, 17.57], [6.753, 4.916, 15.413], [2.739, 6.354, 19.715], [1.154, 3.03, 18.335], [-0.026, 7.977, 13.549], [5.415, 8.68, 14.876], [9.876, 1.574, 12.616], [5.926, 6.58, 13.407], [2.546, 1.05, 17.914], [0.614, 2.802, 16.304], [4.465, 2.566, 16.309], [3.468, 5.961, 12.781], [2.387, 8.389, 18.277], [6.632, 7.055, 16.594], [4.135, 0.618, 16.562]]}, "run_times": ["melt and quench of 2 cells with the learned potential PET-MAD, 64 runs (168 atoms): 2,238 to 5,325 s each on 4 vCPUs (AMD EPYC, Intel Xeon).", "r²SCAN relaxation, 127 runs (168 atoms): 553 to 5,381 s each on 16 vCPUs (AMD EPYC, Intel Xeon).", "HSE06 single point, 4 runs (168 atoms): 785 to 1,457 s each on 16 vCPUs (AMD EPYC, Intel Xeon)."]}